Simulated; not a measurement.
{"formula": "C9H7BrN2O4", "space_group": "P2_1", "property": "band gap", "method": {"name": "HSE06, without phonons or spin–orbit coupling, but for the values that name the coupling", "program": "dft", "known_error": ""}, "notes": ["Coordinates of k are in the reciprocal axes of the conventional cell."], "values": {"band_gap_eV": 3.14, "gap_type": "indirect, but nearly direct", "valence_top_at": "zone-boundary point k = (0.5, 0, 0)", "conduction_bottom_at": "zone-boundary point k = (0, 0, 0.5)", "least_direct_gap_eV": 3.16, "least_direct_gap_at": "zone-boundary point k = (0.5, 0, 0)", "band_gap_with_spin_orbit_eV": 3.14}, "structure": {"cell": {"a": 7.343, "b": 6.267, "c": 10.592, "beta": 89}, "sites": [["C", "2a", 0.0937, 0, 0.1243], ["C", "2a", 0.1419, 0.8877, 0.3252], ["C", "2a", 0.1483, 0.7627, 0.4327], ["C", "2a", 0.1741, 0.1916, 0.1967], ["C", "2a", 0.2084, 0.0965, 0.3239], ["C", "2a", 0.2233, 0.8521, 0.541], ["C", "2a", 0.2891, 0.0599, 0.5383], ["C", "2a", 0.2849, 0.1852, 0.4296], ["C", "2a", 0.3394, 0.2855, 0.1277], ["H", "2a", -0.0083, 0.3731, 0.1199], ["H", "2a", 0.0245, 0.6908, 0.1831], ["H", "2a", 0.0948, 0.6016, 0.4341], ["H", "2a", 0.226, 0.7613, 0.6279], ["H", "2a", 0.3049, 0.3203, 0.0298], ["H", "2a", 0.3374, 0.3469, 0.4295], ["H", "2a", 0.3892, 0.4287, 0.174], ["O", "2a", 0.0489, 0.0105, 0.014], ["O", "2a", 0.0383, 0.3512, 0.2057], ["O", "2a", 0.3515, 0.6955, 0.8674], ["O", "2a", 0.4529, 0.9423, 0.1041], ["N", "2a", 0.0738, 0.8362, 0.2063], ["N", "2a", 0.4937, 0.1304, 0.1212], ["Br", "2a", 0.3758, 0.1886, 0.6883]], "relaxed_in": "r²SCAN+rVV10", "starting_structure": "a measured one from the Crystallography Open Database"}, "ground_state": {"method": "r²SCAN+rVV10", "program": "dft", "energy_above_hull_meV_per_atom": 386, "band_gap_eV": 2.16, "magnetic_order": "none"}, "notes_on_the_results": {"notes": ["Spin–orbit coupling doesn't change the gap in r²SCAN on this structure, and so is taken not to change HSE06's.", "The remaining notes are on the crystal's structure and ground state.", "Its volume ends 7% smaller than in the measured structure from which it began. The calculation leaves out thermal and zero-point expansion."]}, "run_times": {"this_property": ["HSE06 single point with band energies (46 atoms, 18 k-points, bands at 6 k-points): 66 s on 16 vCPUs (Intel Xeon).", "r²SCAN single point (46 atoms, 18 k-points): 33 s on 4 vCPUs (Intel Xeon).", "r²SCAN single point (46 atoms, 80 k-points): 19 s on 16 vCPUs (Intel Xeon).", "r²SCAN single point with band energies, 2 runs (46 atoms, 18 k-points): 19 s (bands at 20 k-points) and 38 s (bands at 73 k-points) on 16 vCPUs (Intel Xeon).", "r²SCAN+SOC single point with band energies (46 atoms, 18 k-points, with a search for the band edges over many further k-points): 2.4 min on 16 vCPUs (Intel Xeon).", "Together these used 78 vCPU-minutes.", "Of these, the runs added for a study of the band edges with spin–orbit coupling (methods run: r²SCAN, r²SCAN+SOC) used 60 vCPU-minutes.", "A calculation may also rest on runs that weren't added for it."]}}